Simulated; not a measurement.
{"title": "Selective deposition: binding and first reactions of EtOH [ethanol] on amorphous Si₃N₄ with 4.3 NH₂ and 4.3 NH per nm²", "notation": "A star marks what is bound to the surface.", "series": [{"series": "Selective deposition: EtOH [ethanol] on each surface", "what_changes": "the surface"}, {"series": "Selective deposition: each inhibitor on amorphous Si₃N₄ with 4.3 NH₂ and 4.3 NH per nm²", "what_changes": "the inhibitor"}], "method": {"slab": "The slab was cut from a glass that learned NEP potentials quenched from the melt, and that r²SCAN+rVV10 relaxed to zero stress. Its lower part is held, and the cut bonds there are capped with H. The learned PET-MAD-S 1.6 annealed both the glass and the slab's top, and r²SCAN+rVV10 then chose among several forms. For this record DFT relaxed all but the 39 held atoms of the slab's 105 (Si₃₁N₄₆H₂₈), in a periodic cell of 10.73 by 10.87 Å at 87° (1.16 nm²) that is 27.5 Å high.", "dft": "Plane-wave PAW DFT, with a cutoff of 540 eV (around which the plane waves fade out), the Γ point alone, Gaussian smearing of 0.01 eV and a dipole correction. Each gas is one molecule in a box, at the same cutoff. Structures were converged on r²SCAN+rVV10's own forces, to 0.03 eV/Å unless a doubt says otherwise, by our optimiser, in which a learned potential only chooses the next point. Each energy is then a single point with a search for lower electronic states, magnetic ones included. The values in HSE06-D3(BJ), optB88-vdW, rev-vdW-DF2 and ωB97M-V are such single points on r²SCAN+rVV10's structures, and not those methods' own minima or saddles.", "search_for_poses": "Poses of the whole molecule were proposed by the learned potential PET-MAD-S 1.6.0 and another learned potential, from 240 starts and by brief heating. DFT relaxed 6 of the lowest. The bound state is the lowest that stayed whole, of those and of the reactions' own starts, and a lower one may exist.", "search_for_reactions": "The sorts of reaction were chosen by rule, from the molecule's groups and the face's sites. Each was searched with the potential PET-MAD (PET-MAD-S 1.6, learned from r²SCAN without spin), with D3(BJ) added, from many docked starts at a few sites of each kind and from the lowest poses, by climbing from half-made bonds and by driving them. A second search with a learned potential proposed further paths. DFT followed the likeliest paths of the likeliest sorts, going by their tops and by how firmly their products are held. A product is its own path's, and a lower one may lie at another site. A saddle has a negative curvature in DFT, and was followed down on both sides. No barrier was searched for between the gas, the bound state and a path's own start. A lower path, or another reaction altogether, may exist.", "warnings": "The optimiser's points go through the program's interface for dynamics, which can warn of a trajectory's energy whenever the search jumps to an unrelated structure. A real change of electronic state at a given structure shows against its single point, and is then listed as a doubt.", "states": "All of these are r²SCAN+rVV10's, unless a key names another method. An atom's number is its place in the cell, and a bonded neighbour is any atom within about 1.3 times the sum of the covalent radii, which at a saddle can be a mere contact. Energies count from the surface before the step, with any arriving gas far away. An imaginary wavenumber is from DFT's curvature along a direction that the optimiser's model gave, so its size is a lower limit. A slab's gap and edges are those of the whole thin slab at its k-points, surface states and underside included, so they aren't the material's own. Where a molecule has no bound empty level, its LUMO is a state of its box. The dipole is the whole cell's, and is positive where its positive end is on top. Lists of vibrations hold the other atoms still, and so can give a smaller imaginary one. Positions are those of the molecule and the atoms that hold it, with the vacuum along +z."}, "known_errors": ["This method's transition states missed our check against measurements: r²SCAN+rVV10 put 18 of 19, mostly of small molecules on silicon and metals, lower against the gas than experiments do, and was off by 0.38 eV on average (76% of their mean size, or 3.7 decades in a rate at 250 °C), and rev-vdW-DF2 by 0.30 eV (59%). A second check judged r²SCAN+rVV10's mean errors by pass marks that we fixed beforehand. Its measurements are mostly of small molecules, and its desorptions mostly of weakly bound ones, near 200 K. The 55 free-energy barriers to desorption from metals were 22% off, mostly too high, which passes, but is no better than guessing one value for all (rev-vdW-DF2 was 30% off, mostly too low, and misses). Without Au and Ag r²SCAN+rVV10's error is 32%, which would miss. The 31 on bare oxides and graphite were 18% off, which passes (rev-vdW-DF2 was 29% off, and misses). The 20 prefactors of desorption were 1.5 decades off, mostly too high, which only just passes, but is no better than guessing one value for all. The 16 free-energy barriers to a first reaction on metals were 26% off, mostly too low, which misses (rev-vdW-DF2 was 26% off, mostly too low, and misses). The 14 free-energy barriers to a layer's decomposition on metals were 51% off, mostly too high, which misses, and is no better than guessing one value for all (rev-vdW-DF2 was 50% off, and misses). The worst was four times too high, in a perfect layer that left its fragments no free site, and 3 more layers gave no value. The 10 chances that a precursor reacts at a collision were 4.2 decades off, too high in 8, which misses, and is no better than guessing one value for all (rev-vdW-DF2 was 4.0 decades off, too high in 8, and misses). About half of those references are our estimates from the dose that saturates a face, whereas the calculation is for its best site. The 12 chances that H₂ or CH₄ reacts at a collision with a metal were 1.6 decades off, too high in 12, which passes (rev-vdW-DF2 was 1.0 decades off, too high in 10, and passes). The 43 full layers' densities were 27% off, which misses. On metals the outcome was right for 42 of 43 molecules that react on heating, and 18 of 27 that leave whole, which misses. Another 5 of its slowest cases hadn't ended. No rate was checked for a precursor of Mo, Ru or Hf, on a native oxide, or for any precursor on a layer.", "In r²SCAN+rVV10, 39 bound states moved by 0.02 eV on average (1% of the binding), and by 0.2 eV at most. The tops of 34 fastest reactions moved by 0.11 eV (11% of the barrier): four were lower by 0.1 to 0.5 eV, and three were higher, the worst by 0.8 and 1.2 eV. Once a slower reaction's top fell by 0.5 eV, which made it the fastest. Both searches share their potentials and their rules for sites, so they can miss the same path.", "Outside the rates, energies are electronic ones, extrapolated to no smearing, with no zero-point, thermal or entropy terms and no spin–orbit coupling. They hold for this slab and coverage, and the slab's size wasn't varied for this case.", "The face is one ideal slab, without steps, defects or impurities other than any that its description names, and it carries one such molecule in each cell.", "These are calculated steps on ideal slabs, and no forecast of whether or where a film grows, even where the methods agree. A rule that we built on such steps called 22 of 50 published cases of selective deposition rightly (44%), where always saying “no selectivity” gets 25.", "The Si₃N₄ slab isn't in its lowest form. The values here count from the slab as it was prepared, unless they say otherwise."], "doubts": ["This is one patch of 1.2 nm² of one glass, whose sites differ from each other and from other patches'. Its top has tetrahedra that share an edge, which may be unusually reactive."], "binding": {"value": {"quantity": "adsorption energy, which is negative where it binds. With its sign turned it's the barrier to desorption, if none lies in the way of adsorption", "eV": {"r²SCAN+rVV10": -0.88, "HSE06-D3(BJ)": -0.88, "optB88-vdW": -0.9, "rev-vdW-DF2": -0.81, "ωB97M-V": -0.84}, "agreement": "The slab's 5 methods with dispersion agree on the sign, and span 0.09 eV, or 10% of r²SCAN+rVV10's value."}, "relaxed_poses_above_the_lowest_in_r²SCAN+rVV10_eV": "0.00, 0.00, 0.00, 0.03, 0.19, 0.30. These are the relaxations' own energies, before any search for a lower magnetic state.", "held_by": "1 hydrogen bond between its H and the face's N and 2 hydrogen bonds between its O and the face's H", "shortest_distances_Å": {"its H to the face's N": 1.91, "its O to the face's H": 2.01}, "states": {"the surface alone": {"bonded_neighbours_Å": {"N72": "H90 1.01, Si69 1.74, Si59 1.75", "H87": "N68 1.01"}, "bader_charges_e": {"N72": -1.96, "H87": 0.39}, "gap_eV": {"r²SCAN+rVV10": 3.77, "HSE06-D3(BJ)": 4.4}, "band_edges_from_the_vacuum_eV": {"r²SCAN+rVV10": {"highest_filled": -4.53, "lowest_empty": -0.76}, "HSE06-D3(BJ)": {"highest_filled": -5.15, "lowest_empty": -0.75}}, "dipole_e_Å": 0.48}, "the free molecule": {"bonded_neighbours_Å": {"O108": "H114 0.96, C107 1.43", "H114": "O108 0.96"}, "bader_charges_e": {"O108": -1.11, "H114": 0.56}, "homo_lumo_gap_eV": {"r²SCAN+rVV10": 6.35, "HSE06-D3(BJ)": 6.97}}, "the bound molecule": {"bonded_neighbours_Å": {"N72": "H90 1.01, Si69 1.76, Si59 1.77", "H87": "N68 1.02", "O108": "H114 0.99, C107 1.43", "H114": "O108 0.99"}, "bader_charges_e": {"N72": -1.93, "H87": 0.45, "O108": -1.18, "H114": 0.6, "sum over the atoms from the gas": -0.04}, "gap_eV": {"r²SCAN+rVV10": 3.95, "HSE06-D3(BJ)": 4.63}, "dipole_e_Å": 0.37}}, "vibrations": {"method": "r²SCAN+rVV10, harmonic, with imaginary wavenumbers written as negative", "moving_atoms": "C2H9NO", "zero_point_energy_less_the_reactants_eV": 0.06, "wavenumbers_per_cm": [3544, 3358, 3300, 3254, 3100, 3095, 3019, 3002, 2963, 1515, 1490, 1488, 1479, 1393, 1355, 1300, 1215, 1178, 1126, 1105, 1060, 986, 897, 855, 813, 758, 707, 669, 657, 557, 442, 346, 266, 145, 128, 93, 69, 50, 3]}, "positions_Å": "Si59 -0.09 8.55 12.38; N68 -2.88 11.12 12.86; Si69 2.14 9.36 12.83; N72 0.83 8.81 13.87; H87 -2.33 11.00 13.72; H90 0.96 8.09 14.57; C106 -2.83 10.69 16.59; C107 -1.67 9.89 16.05; O108 -0.94 10.71 15.14; H109 -3.50 11.00 15.78; H110 -2.47 11.58 17.10; H111 -3.41 10.09 17.30; H112 -1.02 9.55 16.86; H113 -2.04 9.00 15.52; H114 -0.27 10.13 14.70"}, "reactions": [{"sort": "scission of its O–H bond", "equation": "EtOH → OEt* + H*, by O–H scission, opening one of the face's Si–N bonds", "reacting_bonds": {"where_the_path's_search_began": "with the molecule's H brought to an NH bonded to two Si, and its O to a Si atom bonded to four N and one Si, across the bond between those", "bonds_to_form": ["H114–N72", "O108–Si59"], "bonds_to_break": ["O108–H114", "N72–Si59"]}, "outcome": "One saddle was found on the path. DFT relaxed another start to a lower form of the product than the path's end, and that gives the reaction energy. No way to it was joined.", "values": [{"quantity": "barrier, from the bound molecule to the highest saddle", "eV": {"r²SCAN+rVV10": 1.29, "HSE06-D3(BJ)": 1.37, "optB88-vdW": 1.26, "rev-vdW-DF2": 1.23, "ωB97M-V": 1.35}, "agreement": "The slab's 5 methods with dispersion span 0.14 eV, or 11% of r²SCAN+rVV10's value."}, {"quantity": "energy of the highest saddle, from the reactants apart", "eV": {"r²SCAN+rVV10": 0.41, "HSE06-D3(BJ)": 0.49, "optB88-vdW": 0.36, "rev-vdW-DF2": 0.42, "ωB97M-V": 0.51}, "agreement": "The slab's 5 methods with dispersion agree on the sign, and span 0.15 eV, or 37% of r²SCAN+rVV10's value."}, {"quantity": "reaction energy with all the products on the surface, from the reactants apart", "eV": {"r²SCAN+rVV10": -1.26, "HSE06-D3(BJ)": -1.12, "optB88-vdW": -1.26, "rev-vdW-DF2": -1.12, "ωB97M-V": -1.21}, "agreement": "The slab's 5 methods with dispersion agree on the sign, and span 0.14 eV, or 11% of r²SCAN+rVV10's value."}], "states": [{"state": "the path's start", "is": "a minimum", "energy_eV": -0.88, "lengths_Å": {"H114–N72": 1.91, "O108–Si59": 3.6, "O108–H114": 0.99, "N72–Si59": 1.77}, "bonded_neighbours_Å": {"Si59": "N55 1.69, N49 1.71, N50 1.72, N72 1.77, Si69 2.42", "N72": "H90 1.01, Si69 1.76, Si59 1.77", "O108": "H114 0.99, C107 1.43", "H114": "O108 0.99"}, "bader_charges_e": {"Si59": 3.2, "N72": -1.93, "O108": -1.18, "H114": 0.6, "sum over the atoms from the gas": -0.04}, "gap_eV": {"r²SCAN+rVV10": 3.95, "HSE06-D3(BJ)": 4.63}, "dipole_e_Å": 0.37}, {"state": "the saddle", "is": "a saddle", "energy_eV": 0.41, "lengths_Å": {"H114–N72": 1.02, "O108–Si59": 2.41, "O108–H114": 1.87, "N72–Si59": 1.9}, "angles_deg": {"O108–H114–N72": 116, "Si59–N72–H114": 106, "H114–O108–Si59": 67, "N72–Si59–O108": 70}, "imaginary_wavenumber_per_cm": 167, "bonded_neighbours_Å": {"Si59": "N55 1.70, N50 1.72, N49 1.77, N72 1.90, Si69 2.50", "N72": "H90 1.02, H114 1.02, Si69 1.84, Si59 1.90", "O108": "C107 1.39", "H114": "N72 1.02"}, "bader_charges_e": {"Si59": 3.15, "N72": -1.71, "O108": -1.24, "H114": 0.47, "sum over the atoms from the gas": -0.32}, "gap_eV": {"r²SCAN+rVV10": 3.78, "HSE06-D3(BJ)": 4.6}, "dipole_e_Å": 0.21}, {"state": "the path's end", "is": "a minimum", "energy_eV": -0.9, "lengths_Å": {"H114–N72": 1.01, "O108–Si59": 1.65, "O108–H114": 2.65, "N72–Si59": 3.34}, "bonded_neighbours_Å": {"Si59": "O108 1.65, N55 1.70, N50 1.71, N49 1.73", "N72": "H114 1.01, H90 1.01, Si69 1.70", "O108": "C107 1.40, Si59 1.65", "H114": "N72 1.01"}, "bader_charges_e": {"Si59": 3.24, "N72": -1.54, "O108": -1.45, "H114": 0.37, "sum over the atoms from the gas": -0.5}, "gap_eV": {"r²SCAN+rVV10": 3.94, "HSE06-D3(BJ)": 4.56}, "dipole_e_Å": 0.4}, {"state": "the products together on the surface", "bonded_neighbours_Å": {"Si59": "O108 1.66, N55 1.70, N50 1.71, N49 1.71", "N72": "H90 1.01, H114 1.01, Si69 1.71", "O108": "C107 1.42, Si59 1.66", "H114": "N72 1.01"}, "bader_charges_e": {"Si59": 3.24, "N72": -1.54, "O108": -1.41, "H114": 0.37}, "gap_eV": {"r²SCAN+rVV10": 3.94, "HSE06-D3(BJ)": 4.54}, "dipole_e_Å": 0.41}], "vibrations_at_its_top": {"method": "r²SCAN+rVV10, harmonic, with imaginary wavenumbers written as negative", "moving_atoms": "C2H8NOSi", "zero_point_energy_less_the_reactants_eV": 0.02, "wavenumbers_per_cm": [3474, 3334, 3071, 3065, 3024, 2992, 2898, 2749, 1523, 1481, 1473, 1459, 1385, 1372, 1304, 1179, 1129, 1101, 1058, 1022, 969, 890, 805, 794, 789, 692, 644, 509, 479, 441, 330, 324, 296, 223, 176, 138, 74, 32, -158]}, "positions_Å": {"the saddle": "N49 11.14 7.11 11.82; N50 11.65 9.73 11.75; N55 8.93 8.76 12.24; Si59 10.60 8.63 12.55; Si69 12.98 9.38 12.75; N72 11.89 8.50 13.94; H90 12.22 7.57 14.21; C106 9.34 10.44 16.60; C107 9.35 9.58 15.34; O108 10.09 10.18 14.32; H109 8.89 11.41 16.38; H110 10.35 10.61 16.96; H111 8.76 9.97 17.40; H112 9.76 8.57 15.61; H113 8.31 9.39 15.03; H114 11.57 9.11 14.69", "the products together on the surface": "N49 11.12 7.07 11.78; N50 11.60 9.68 12.20; N55 8.85 8.80 12.28; Si59 10.49 8.44 12.58; Si69 13.07 9.33 13.09; N72 13.13 8.71 14.68; H90 12.73 7.80 14.85; C106 10.09 8.16 16.53; C107 9.97 8.85 15.19; O108 10.47 7.99 14.18; H109 11.13 7.94 16.77; H110 9.54 7.21 16.52; H111 9.68 8.79 17.33; H112 8.92 9.08 14.98; H113 10.53 9.80 15.19; H114 12.87 9.36 15.41"}}, {"sort": "condensation of its O–H with the face's N–H group", "equation": "NH₂* + EtOH → OEt* + NH₃", "reacting_bonds": {"where_the_path's_search_began": "in place of an NH₂ bonded to one Si, with the molecule's hydrogen going straight to the NH₂", "bonds_to_form": ["H114–N100", "Si64–O108"], "bonds_to_break": ["O108–H114"], "bonds_free_to_break_or_stay": ["Si64–N100"]}, "outcome": "One saddle was found on the path.", "values": [{"quantity": "barrier, from the bound molecule to the highest saddle", "eV": {"r²SCAN+rVV10": 1.58, "HSE06-D3(BJ)": 1.69, "optB88-vdW": 1.57, "rev-vdW-DF2": 1.53, "ωB97M-V": 1.62}, "agreement": "The slab's 5 methods with dispersion span 0.16 eV, or 10% of r²SCAN+rVV10's value."}, {"quantity": "energy of the highest saddle, from the reactants apart", "eV": {"r²SCAN+rVV10": 0.7, "HSE06-D3(BJ)": 0.81, "optB88-vdW": 0.67, "rev-vdW-DF2": 0.72, "ωB97M-V": 0.78}, "agreement": "The slab's 5 methods with dispersion agree on the sign, and span 0.14 eV, or 20% of r²SCAN+rVV10's value."}, {"quantity": "reaction energy with all the products on the surface, from the reactants apart", "eV": {"r²SCAN+rVV10": -1.24, "HSE06-D3(BJ)": -1.2, "optB88-vdW": -1.29, "rev-vdW-DF2": -1.15, "ωB97M-V": -1.27}, "agreement": "The slab's 5 methods with dispersion agree on the sign, and span 0.14 eV, or 11% of r²SCAN+rVV10's value."}, {"quantity": "reaction energy with the by-product in the gas, from the reactants apart", "eV": {"r²SCAN+rVV10": -0.73, "HSE06-D3(BJ)": -0.69, "optB88-vdW": -0.76, "rev-vdW-DF2": -0.68, "ωB97M-V": -0.75}, "agreement": "The slab's 5 methods with dispersion agree on the sign, and span 0.08 eV, or 11% of r²SCAN+rVV10's value."}, {"quantity": "desorption energy of the by-product, which includes the surface's relaxation afterwards, with no barrier searched for", "eV": {"r²SCAN+rVV10": 0.51, "HSE06-D3(BJ)": 0.51, "optB88-vdW": 0.53, "rev-vdW-DF2": 0.47, "ωB97M-V": 0.51}, "agreement": "The slab's 5 methods with dispersion agree on the sign, and span 0.06 eV, or 12% of r²SCAN+rVV10's value."}], "notes": ["Where two minima follow each other on the path, the saddle between them wasn't located. They can differ in conformation or in bonding."], "states": [{"state": "the saddle", "is": "a saddle", "energy_eV": 0.7, "lengths_Å": {"H114–N100": 1.11, "Si64–O108": 2.59, "O108–H114": 1.48, "Si64–N100": 1.84}, "angles_deg": {"O108–H114–N100": 149, "Si64–N100–H114": 89, "H114–O108–Si64": 55, "N100–Si64–O108": 66}, "imaginary_wavenumber_per_cm": 187, "bonded_neighbours_Å": {"Si64": "N43 1.66, N65 1.69, N55 1.69, N100 1.84", "N100": "H101 1.01, H102 1.02, H114 1.11, Si64 1.84", "O108": "C107 1.41, Si59 1.96", "H114": "N100 1.11"}, "bader_charges_e": {"Si64": 3.22, "N100": -1.44, "O108": -1.32, "H114": 0.54}, "gap_eV": {"r²SCAN+rVV10": 3.52, "HSE06-D3(BJ)": 4.1}, "dipole_e_Å": 0.62, "other_bonds_since_the_reactants": "Si59–O108 formed"}, {"state": "the path's end", "is": "a minimum", "energy_eV": -1.24, "lengths_Å": {"H114–N100": 1.01, "Si64–O108": 1.66, "O108–H114": 3.55, "Si64–N100": 4.39}, "bonded_neighbours_Å": {"Si64": "O108 1.66, N43 1.68, N65 1.69, N55 1.71", "N100": "H114 1.01, H102 1.02, H101 1.02", "O108": "C107 1.43, Si64 1.66", "H114": "N100 1.01"}, "bader_charges_e": {"Si64": 3.26, "N100": -1.13, "O108": -1.42, "H114": 0.34}, "gap_eV": {"r²SCAN+rVV10": 3.9, "HSE06-D3(BJ)": 4.53}, "dipole_e_Å": 0.46}, {"state": "the surface after the step", "is": "a minimum", "lengths_Å": {"Si64–O108": 1.65}, "bonded_neighbours_Å": {"Si64": "O108 1.65, N43 1.68, N65 1.69, N55 1.71", "O108": "C107 1.43, Si64 1.65"}, "bader_charges_e": {"Si64": 3.26, "O108": -1.42}, "gap_eV": {"r²SCAN+rVV10": 3.89, "HSE06-D3(BJ)": 4.52}, "band_edges_from_the_vacuum_eV": {"r²SCAN+rVV10": {"highest_filled": -4.57, "lowest_empty": -0.69}, "HSE06-D3(BJ)": {"highest_filled": -5.2, "lowest_empty": -0.68}}, "dipole_e_Å": 0.47}]}], "rates": {"about": "Rates are by transition-state theory, from each named method's energies on r²SCAN+rVV10's structures, with a value for each temperature. The spread is the range of the methods' logarithms. rev-vdW-DF2 and optB88-vdW are close kin, so their agreement shows little. Gases are ideal, with their translation, rigid rotation, symmetry number and spin. Calculated vibrations are r²SCAN+rVV10's harmonic ones, of the whole molecule and of the surface's light atoms that it engages. A small imaginary one counts as real, and any under 50 cm⁻¹ is raised to that. Estimated vibrations come from a rule of ours, which turns a gas's rigid motions into soft vibrations and is fitted to calculated ones, so their prefactors are only typical ones. On 919 calculated states, most of them outside that fit, it misses the free energy's thermal part by 12% on average (about 13-fold in a rate at 280 °C), and by far more with bulky ligands, so it's shifted to match a like calculated state where there is one. Every site is taken to cover 0.2 nm², to match the calculated one, to ignore its neighbours and to trap each molecule that strikes it while it's empty. Desorption follows from that by detailed balance. “At once” marks a constant over kT/h, about 10¹³ s⁻¹, where this theory fails and no spread is given. A reaction's rate is how fast an unreacted site is converted for good, if that were its only reaction. A product can fall back until its by-product leaves, or until a further step uses it up, which is assumed to take a second. Only the time that a site spends unreacted is counted, so a rate can exceed that step's. The rate includes the wait for a molecule, so it can't exceed the collisions, and methods that all reach that limit may still differ on the barrier. Tunnelling, other conformers and a weakly bound molecule's free gliding are left out, so the spread isn't the whole error. These are single steps on an ideal face, and not rates of growth.", "celsius": [150, 250, 350, 450], "gas_pressure_Pa": 10, "log10_collisions_with_a_site_per_second": [4.6, 4.5, 4.5, 4.5], "the_whole_molecule": {"vibrations": "calculated", "entropy_of_adsorption_J_per_mol_K_at_250_C_and_1_bar": -158, "desorption": {"log10_prefactor_per_second_at_250_C": 16.6, "arrhenius_activation_energy_eV_at_250_C": {"r²SCAN+rVV10": 0.77, "rev-vdW-DF2": 0.71, "optB88-vdW": 0.8, "HSE06-D3(BJ)": 0.77, "ωB97M-V": 0.74}, "log10_rate_constant_per_second": {"r²SCAN+rVV10": [7.3, 9.1, 10.3, 11.1], "rev-vdW-DF2": [8.1, 9.7, 10.8, 11.6], "optB88-vdW": [7.1, 8.9, 10.1, 11.0], "HSE06-D3(BJ)": [7.4, 9.1, 10.3, 11.2], "ωB97M-V": [7.8, 9.5, 10.6, 11.4], "spread": [1.0, 0.8, 0.7, 0.6]}}, "log10_share_of_sites_taken_if_it_did_not_react": {"r²SCAN+rVV10": [-2.8, -4.6, -5.8, -6.7], "rev-vdW-DF2": [-3.5, -5.2, -6.3, -7.1], "optB88-vdW": [-2.5, -4.4, -5.6, -6.5], "HSE06-D3(BJ)": [-2.8, -4.6, -5.8, -6.7], "ωB97M-V": [-3.2, -4.9, -6.1, -6.9], "spread": [1.0, 0.8, 0.7, 0.6]}}, "reactions": [{"equation": "EtOH → OEt* + H*, by O–H scission, opening one of the face's Si–N bonds", "note": "By r²SCAN+rVV10 at 450 °C its product mostly falls back, so its rate rests on the assumed further step, and would be higher if that is quicker.", "vibrations": "calculated", "over_its_transition_state_from_the_bound_molecule": {"log10_prefactor_per_second_at_250_C": 11.8, "arrhenius_activation_energy_eV_at_250_C": {"r²SCAN+rVV10": 1.24, "rev-vdW-DF2": 1.19, "optB88-vdW": 1.22, "HSE06-D3(BJ)": 1.33, "ωB97M-V": 1.31}, "log10_rate_constant_per_second": {"r²SCAN+rVV10": [-3.0, -0.2, 1.7, 3.1], "rev-vdW-DF2": [-2.4, 0.3, 2.2, 3.5], "optB88-vdW": [-2.7, 0.1, 1.9, 3.3], "HSE06-D3(BJ)": [-4.0, -1.0, 1.1, 2.5], "ωB97M-V": [-3.8, -0.8, 1.2, 2.7], "spread": [1.6, 1.3, 1.1, 1.0]}}, "log10_reverse_rate_constant_per_second": {"r²SCAN+rVV10": [-6.9, -3.2, -0.7, 1.1], "rev-vdW-DF2": [-5.3, -1.9, 0.3, 2.0], "optB88-vdW": [-6.3, -2.7, -0.3, 1.4], "HSE06-D3(BJ)": [-6.3, -2.7, -0.3, 1.4], "ωB97M-V": [-7.5, -3.7, -1.1, 0.7], "spread": [2.2, 1.8, 1.4, 1.3]}, "log10_rate_of_first_reaching_its_product_per_site_per_second": {"r²SCAN+rVV10": [-5.8, -4.8, -4.1, -3.6], "rev-vdW-DF2": [-5.9, -4.9, -4.2, -3.6], "optB88-vdW": [-5.2, -4.3, -3.7, -3.2], "HSE06-D3(BJ)": [-6.8, -5.6, -4.8, -4.2], "ωB97M-V": [-7.0, -5.8, -4.9, -4.3], "spread": [1.8, 1.5, 1.2, 1.1]}, "log10_rate_per_site_per_second_if_it_were_the_only_reaction": {"r²SCAN+rVV10": [-5.8, -4.8, -4.2, -4.7], "rev-vdW-DF2": [-5.9, -4.9, -4.7, -5.6], "optB88-vdW": [-5.2, -4.3, -3.9, -4.7], "HSE06-D3(BJ)": [-6.8, -5.6, -4.9, -5.6], "ωB97M-V": [-7.0, -5.8, -4.9, -5.1], "spread": [1.8, 1.5, 1.0, 0.9]}}, {"equation": "NH₂* + EtOH → OEt* + NH₃", "vibrations": "calculated and estimated", "over_its_transition_state_from_the_bound_molecule": {"log10_prefactor_per_second_at_250_C": 10.8, "log10_rate_constant_per_second": {"r²SCAN+rVV10": [-7.6, -4.1, -1.7, 0.1], "rev-vdW-DF2": [-7.1, -3.6, -1.3, 0.4], "optB88-vdW": [-7.5, -4.0, -1.6, 0.1], "HSE06-D3(BJ)": [-8.9, -5.1, -2.6, -0.7], "ωB97M-V": [-8.1, -4.5, -2.0, -0.2], "spread": [1.8, 1.5, 1.3, 1.1]}}, "log10_rate_per_site_per_second_if_it_were_the_only_reaction": {"r²SCAN+rVV10": [-10.3, -8.6, -7.5, -6.6], "rev-vdW-DF2": [-10.6, -8.8, -7.6, -6.8], "optB88-vdW": [-10.0, -8.4, -7.3, -6.4], "HSE06-D3(BJ)": [-11.7, -9.7, -8.4, -7.4], "ωB97M-V": [-11.2, -9.4, -8.1, -7.2], "spread": [1.7, 1.3, 1.1, 1.0]}}]}, "run_times": ["placing of the adsorbate's starts, by geometry alone: 3 s on 4 vCPUs (AMD EPYC).", "relaxations with a learned potential, and not DFT, 2 runs (114 atoms): 2 to 33 s each on one shared H100.", "anneals by molecular dynamics, and relaxations with a learned potential, and not DFT, 3 runs (110 to 114 atoms): 38 to 62 s each on one shared H100.", "search for poses with the learned potential PET-MAD-S 1.6.0 and D3 (114 atoms): 1,215 s on 16 vCPUs (AMD EPYC).", "r²SCAN+rVV10 relaxation, with the learned potential PET-MAD choosing the steps, 14 runs (105 to 114 atoms): 30 to 206 s each on 16 vCPUs (AMD EPYC, Intel Xeon).", "r²SCAN+rVV10 single point, with a search for lower electronic states, 16 runs (105 to 114 atoms): 33 to 66 s each on 16 vCPUs (AMD EPYC, Intel Xeon).", "r²SCAN+rVV10 relaxation of a molecule in the DFT code, with the learned potential PET-MAD choosing the steps, 2 runs (4 to 9 atoms): 12 to 25 s each on 8 vCPUs (AMD EPYC).", "r²SCAN+rVV10 single point of a molecule in the DFT code, with a search for lower electronic states, 2 runs (4 to 9 atoms): 13 to 20 s each on 8 vCPUs (AMD EPYC).", "search for the step's paths with the learned potential PET-MAD and D3(BJ), 2 runs (114 atoms): 2,869 to 4,177 s each on 16 vCPUs (AMD EPYC, Intel Xeon).", "first guesses at the step's saddles with the learned potential PET-MAD and D3(BJ), 2 runs (114 atoms): 264 to 471 s each on 16 vCPUs (AMD EPYC).", "searches for saddles and their ends with a learned potential, and not DFT, 6 runs (114 atoms): 41 to 267 s each on one shared H100.", "turning groups about their bonds, with no energies, 2 runs: 2 to 3 s each on 4 vCPUs (AMD EPYC).", "checks of the proposed structures with the learned potential PET-MAD and D3(BJ), 2 runs (114 atoms): 146 to 192 s each on 8 vCPUs (AMD EPYC, Intel Xeon).", "r²SCAN+rVV10 search for saddles and their ends in the DFT code, with the learned potential PET-MAD choosing the steps, 2 runs (114 atoms): 678 to 1,314 s each on 16 vCPUs (AMD EPYC).", "rev-vdW-DF2 single point, with a search for lower electronic states, 3 runs (105 to 114 atoms): 23 to 29 s each on 16 vCPUs (AMD EPYC).", "optB88-vdW single point, with a search for lower electronic states, 3 runs (105 to 114 atoms): 31 to 45 s each on 16 vCPUs (AMD EPYC).", "HSE06-D3(BJ) single point, with a search for lower electronic states, 2 runs (105 to 114 atoms): 17 to 20 s each on one H200.", "ωB97M-V single point, with a search for lower electronic states, 2 runs (105 to 114 atoms): 26 to 35 s each on one H200.", "rev-vdW-DF2 single point of a molecule in the DFT code, with a search for lower electronic states, 2 runs (4 to 9 atoms): 14 to 15 s each on 8 vCPUs (AMD EPYC, Intel Xeon).", "optB88-vdW single point of a molecule in the DFT code, with a search for lower electronic states, 2 runs (4 to 9 atoms): 13 to 16 s each on 8 vCPUs (AMD EPYC).", "HSE06-D3(BJ) single point of a molecule in the DFT code, with a search for lower electronic states, 2 runs (4 to 9 atoms): 13 to 18 s each on 8 vCPUs (AMD EPYC, Intel Xeon).", "ωB97M-V single point of a molecule in the DFT code, with a search for lower electronic states, 2 runs (4 to 9 atoms): 54 to 55 s each on 8 vCPUs (AMD EPYC, Intel Xeon).", "rev-vdW-DF2 single points on 3 structures in the DFT code, with a search for lower electronic states (114 atoms): 117 s on 16 vCPUs (Intel Xeon).", "optB88-vdW single points on 3 structures in the DFT code, with a search for lower electronic states (114 atoms): 142 s on 16 vCPUs (Intel Xeon).", "HSE06-D3(BJ) single points on 3 structures in the DFT code, with a search for lower electronic states (114 atoms): 54 s on one H200.", "ωB97M-V single points on 3 structures in the DFT code, with a search for lower electronic states (114 atoms): 77 s on one H200.", "rev-vdW-DF2 single points on 4 structures in the DFT code, with a search for lower electronic states (114 atoms): 120 s on 16 vCPUs (AMD EPYC).", "optB88-vdW single points on 4 structures in the DFT code, with a search for lower electronic states (114 atoms): 113 s on 16 vCPUs (AMD EPYC).", "HSE06-D3(BJ) single points on 4 structures in the DFT code, with a search for lower electronic states (114 atoms): 57 s on one H200.", "ωB97M-V single points on 4 structures in the DFT code, with a search for lower electronic states (114 atoms): 127 s on one H200.", "r²SCAN+rVV10 force constants by finite differences in the DFT code, 10 runs (105 to 114 atoms): 107 to 827 s each on 16 vCPUs (AMD EPYC, Intel Xeon).", "r²SCAN+rVV10 force constants by finite differences in the DFT code (9 atoms): 192 s on 8 vCPUs (AMD EPYC).", "HSE06-D3(BJ) single point, with a search for lower electronic states (114 atoms): 185 s on 16 vCPUs (Intel Xeon).", "ωB97M-V single point, with a search for lower electronic states (114 atoms): 352 s on 16 vCPUs (AMD EPYC)."]}